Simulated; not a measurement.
{"material": "amorphous SiO₂/largely crystalline HfO₂ with an oxide layer of 50% B and 50% Pa, at 3.6×10¹⁴ cations/cm²", "family": "thinner and thicker dipole layers between amorphous silica and largely crystalline hafnia", "design": {"dopant": "Pa", "codopant": "B", "share": 50, "cations": 4}, "added_cations_1e14_per_cm2": {"B": 1.81, "Pa": 1.81}, "method": "Learned potentials made this structure. NEP89 quenched the two films, and PET-MAD relaxed them, and then, with every mass set to 25 u, melted the middle of the stack at 5000 K, held it at 3200 K for 4.5 ps, cooled it to 1400 K in 9 ps and then to 100 K, and relaxed it. r²SCAN at 500 eV (PAW, Γ point, dipole correction) then relaxed it for up to 12 steps, towards 0.12 eV/Å. Atoms tagged 0 stayed where the potentials put them, and those tagged 2 moved as one body. The undoped stacks' and crystalline oxides' values were calculated beforehand in the DFT code, with the same PAW files. A threshold shift is the vacuum step of a blank, which is the same stack with a layer of HfO₂, less this stack's. The blank's layer has as many cations as this one. What HSE06 adds to the blank is taken from a blank with eight. No cell was tested for whether bonds still join the silica to the hafnia.", "check_against_measurements": "At this dose the method failed its check. With La, Al and Y, mean shifts from the blank were 0.165 V off, where predicting no shift gives 0.166, though the three came out in the measured order. From the stack with no layer, which wasn't the check's zero, they were 0.05 V off. The measured values were interpolated or scaled from other doses, and the other elements and quantities are unchecked at this one. No measured shift was compared for B. No measured shift was compared for Pa.", "limits": "There is no silicon channel, gate metal or fixed charge, and the layer was put at the interface by hand. The potentials have no explicit long-range electrostatics. PET-MAD's energies favour large dipoles more than r²SCAN's do, so it probably exaggerates differences between layers. The slab's free faces can set its gap. The melt's height is fixed by an assumed volume for each oxide, which the added thickness mostly repeats.", "note": "This is one small glass. Its step scatters from glass to glass by 0.6 to 1.2 V, depending on the layer, so only the mean of many is a prediction. A state's shares are as the DFT code divides it among the atoms, and another division would give other shares.", "zero_of_the_shifts": "The blank only adds HfO₂ to HfO₂, which should shift nothing, yet its vacuum step lies 0.21 ± 0.05 V from that of the stack with no layer, for an unknown cause. So the zero of these shifts is unsure by about that much, and those from the blank were mostly more negative than the measured ones.", "threshold_shift_of_all_cells_V": {"mean": -0.231, "standard_error": 0.065, "cells": 126, "mean_from_the_stack_with_no_layer": -0.014}, "r2SCAN": {"vacuum_step_hafnia_less_silica_eV": -0.8, "slab_gap_eV": 2.794, "highest_filled_state_shares": {"O": 0.95, "Si": 0.0, "Hf": 0.05, "B": 0.0, "Pa": 0.0}, "lowest_empty_state_shares": {"O": 0.13, "Si": 0.0, "Hf": 0.01, "B": 0.0, "Pa": 0.86}, "threshold_shift_V": -0.007, "largest_force_left_eV_per_angstrom": 0.087, "dopants": {"B": {"effective_coordination_number": 2.94, "oxygen_bond_angstrom": 1.367, "share_of_its_oxygens_on_Si": 0.17, "share_of_its_oxygens_on_Hf": 0.83}, "Pa": {"effective_coordination_number": 5.8, "oxygen_bond_angstrom": 2.2, "share_of_its_oxygens_on_Si": 0.27, "share_of_its_oxygens_on_Hf": 0.91}}, "Si_O_Si_bridges": 44, "oxygens_on_one_Si": 8, "O_O_bonds": 0}, "HSE06_on_that_structure": {"vacuum_step_hafnia_less_silica_eV": -0.906, "slab_gap_eV": 4.224}, "structure_from_the_learned_potentials": {"cell_angstrom": [10.5, 10.5, 28.0], "elements": "O Si Si O O Si Si O O Si O O Si O O O O O Si O O O O O O O O O Si O O Si O O O Si Si O O O Si O O O Si O O Si O O Si Si Si O Si O O O O Si O O Si Si Si O Si Si O O O O Hf Hf O Hf Hf O O O Hf Hf O O O O O O O O O O Hf O O O Hf Hf Hf O O O O O O Hf O Hf O O O O O O O O O Hf Hf Hf O O O Hf O O O Hf O O Hf Hf Hf O O Hf O O Hf O O Hf O Hf O O B Pa O O O O B O Pa O", "tags": "100010111110100100110000101010101110111100001000010111000110101000100110121112112212122212122221121221112221121211222221211111121211212222111122111111111111", "positions_angstrom": [[10.18, 10.395, 10.202], [2.773, 7.508, 6.154], [5.548, 6.995, 6.958], [3.584, 1.217, 7.9], [2.442, 2.122, 10.075], [3.217, 6.475, 8.665], [10.439, 5.146, 10.676], [1.974, 2.4, 12.751], [3.624, 10.381, 10.287], [4.058, 9.317, 11.444], [7.588, 2.638, 9.336], [2.497, 7.604, 7.754], [6.61, 2.081, 13.399], [8.548, 8.969, 5.996], [0.393, 4.509, 6.733], [0.324, 8.766, 12.176], [6.854, 7.806, 7.47], [10.115, 5.268, 9.096], [3.704, 1.297, 9.507], [5.655, 9.084, 11.106], [9.142, 8.653, 8.567], [6.147, 5.694, 6.197], [2.276, 0.732, 5.767], [8.913, 0.657, 7.534], [0.778, 3.802, 10.902], [10.33, 0.14, 5.389], [6.347, 0.823, 12.346], [8.212, 4.478, 7.44], [9.79, 9.963, 11.765], [4.796, 1.503, 5.617], [9.063, 4.987, 11.507], [2.027, 4.667, 6.687], [3.449, 6.193, 10.24], [8.237, 9.471, 11.87], [5.061, 2.078, 9.909], [0.05, 9.358, 8.987], [6.057, 3.276, 9.471], [9.871, 3.586, 13.672], [4.086, 9.638, 13.019], [4.285, 7.154, 15.088], [6.69, 4.342, 6.898], [7.545, 0.778, 5.273], [4.416, 7.71, 6.002], [2.776, 3.269, 6.277], [6.876, 10.171, 11.296], [5.593, 3.934, 8.04], [2.401, 5.958, 5.719], [9.656, 5.201, 7.549], [9.346, 6.672, 6.938], [7.647, 2.95, 12.486], [8.824, 0.057, 6.002], [2.162, 3.118, 11.298], [1.28, 7.877, 11.213], [0.97, 8.233, 9.676], [1.202, 10.078, 6.094], [2.55, 5.073, 8.175], [4.798, 6.534, 8.319], [0.835, 6.328, 11.34], [3.421, 4.062, 11.594], [6.364, 1.635, 6.03], [5.763, 4.521, 10.486], [6.475, 1.238, 7.612], [8.63, 4.167, 12.83], [3.366, 1.736, 6.384], [7.773, 1.135, 8.596], [0.888, 9.844, 7.685], [4.433, 5.234, 11.126], [8.456, 7.984, 7.262], [6.737, 3.186, 5.785], [7.192, 1.619, 14.844], [7.368, 0.143, 9.804], [1.851, 8.677, 5.501], [4.668, 3.572, 18.474], [4.593, 2.254, 22.301], [7.676, 5.203, 13.714], [8.335, 3.194, 18.603], [3.015, 6.198, 16.513], [2.842, 1.105, 22.725], [4.744, 0.812, 14.843], [6.806, 6.258, 15.498], [2.84, 10.171, 21.198], [6.345, 10.169, 21.196], [6.764, 2.155, 17.988], [4.593, 3.506, 20.719], [7.614, 9.991, 16.808], [6.345, 8.797, 22.666], [9.843, 8.796, 22.677], [8.104, 8.758, 20.714], [9.227, 6.201, 15.288], [2.841, 6.358, 22.726], [6.287, 10.053, 19.132], [4.593, 0.782, 20.91], [9.84, 4.916, 21.202], [8.092, 6.034, 20.906], [6.344, 1.104, 22.724], [2.795, 10.054, 19.13], [7.966, 9.053, 18.49], [4.592, 7.504, 22.298], [5.218, 5.498, 14.263], [1.085, 8.758, 20.714], [8.095, 3.508, 20.717], [1.824, 7.813, 15.637], [6.056, 7.67, 18.362], [2.194, 2.025, 18.308], [1.092, 0.785, 20.909], [2.839, 4.917, 21.204], [4.591, 6.031, 20.911], [1.165, 3.67, 18.554], [8.218, 4.57, 17.16], [6.344, 3.546, 22.672], [2.975, 4.538, 19.046], [8.095, 0.785, 20.906], [4.674, 9.872, 16.806], [1.257, 5.137, 17.045], [1.092, 3.507, 20.722], [2.838, 8.797, 22.666], [6.342, 6.356, 22.725], [8.095, 2.252, 22.3], [6.342, 4.918, 21.201], [6.669, 5.994, 17.59], [4.594, 8.756, 20.714], [10.003, 0.666, 12.796], [4.493, 2.425, 16.845], [6.23, 0.858, 16.471], [2.129, 0.452, 14.507], [9.736, 10.069, 19.052], [9.917, 4.786, 19.04], [8.094, 7.504, 22.297], [5.405, 3.218, 13.767], [9.838, 3.544, 22.676], [0.451, 1.962, 13.929], [1.061, 0.392, 18.48], [1.089, 7.505, 22.299], [6.386, 4.598, 19.084], [9.839, 6.352, 22.726], [9.843, 10.166, 21.2], [9.842, 1.101, 22.727], [1.09, 6.033, 20.91], [4.483, 8.928, 18.598], [4.947, 6.032, 12.429], [4.797, 5.156, 17.141], [9.863, 6.0, 17.192], [2.842, 3.547, 22.677], [1.092, 2.251, 22.304], [8.386, 7.083, 18.042], [3.324, 7.467, 17.918], [8.005, 5.918, 14.858], [3.45, 2.493, 14.902], [2.836, 8.226, 11.472], [3.48, 4.703, 14.907], [1.343, 9.826, 16.795], [0.198, 7.814, 17.362], [1.078, 8.483, 16.622], [10.09, 2.226, 18.33], [3.421, 9.423, 14.975], [1.469, 2.694, 15.513]]}, "structure_after_r2SCAN": {"cell_angstrom": [10.5, 10.5, 28.0], "elements": "O Si Si O O Si Si O O Si O O Si O O O O O Si O O O O O O O O O Si O O Si O O O Si Si O O O Si O O O Si O O Si O O Si Si Si O Si O O O O Si O O Si Si Si O Si Si O O O O Hf Hf O Hf Hf O O O Hf Hf O O O O O O O O O O Hf O O O Hf Hf Hf O O O O O O Hf O Hf O O O O O O O O O Hf Hf Hf O O O Hf O O O Hf O O Hf Hf Hf O O Hf O O Hf O O Hf O Hf O O B Pa O O O O B O Pa O", "tags": "100010111110100100110000101010101110111100001000010111000110101000100110121112112212122212122221121221112221121211222221211111121211212222111122111111111111", "positions_angstrom": [[10.203, 10.404, 10.199], [2.773, 7.508, 6.154], [5.548, 6.995, 6.958], [3.584, 1.217, 7.9], [2.466, 2.078, 10.117], [3.217, 6.475, 8.665], [10.47, 5.147, 10.667], [2.004, 2.459, 12.772], [3.694, 10.351, 10.235], [4.085, 9.316, 11.43], [7.603, 2.634, 9.33], [2.497, 7.604, 7.754], [6.647, 2.104, 13.35], [8.548, 8.969, 5.996], [0.393, 4.509, 6.733], [0.338, 8.754, 12.159], [6.854, 7.806, 7.47], [10.115, 5.268, 9.096], [3.729, 1.289, 9.504], [5.691, 9.067, 11.15], [9.142, 8.653, 8.567], [6.147, 5.694, 6.197], [2.276, 0.732, 5.767], [8.913, 0.657, 7.534], [0.813, 3.801, 10.874], [10.33, 0.14, 5.389], [6.371, 0.836, 12.318], [8.212, 4.478, 7.44], [9.828, 9.973, 11.765], [4.796, 1.503, 5.617], [9.104, 5.005, 11.514], [2.027, 4.667, 6.687], [3.459, 6.192, 10.235], [8.273, 9.498, 11.87], [5.076, 2.082, 9.905], [0.05, 9.358, 8.987], [6.074, 3.276, 9.467], [9.903, 3.566, 13.658], [4.04, 9.679, 12.993], [4.38, 7.223, 15.002], [6.69, 4.342, 6.898], [7.545, 0.778, 5.273], [4.416, 7.71, 6.002], [2.776, 3.269, 6.277], [6.903, 10.168, 11.294], [5.593, 3.934, 8.04], [2.401, 5.958, 5.719], [9.656, 5.201, 7.549], [9.346, 6.672, 6.938], [7.695, 2.949, 12.425], [8.824, 0.057, 6.002], [2.193, 3.128, 11.296], [1.302, 7.875, 11.198], [0.969, 8.228, 9.665], [1.202, 10.078, 6.094], [2.55, 5.073, 8.175], [4.798, 6.534, 8.319], [0.876, 6.323, 11.32], [3.464, 4.062, 11.57], [6.364, 1.635, 6.03], [5.798, 4.531, 10.471], [6.475, 1.238, 7.612], [8.67, 4.158, 12.814], [3.366, 1.736, 6.384], [7.773, 1.135, 8.596], [0.888, 9.844, 7.685], [4.466, 5.242, 11.105], [8.456, 7.984, 7.262], [6.737, 3.186, 5.785], [7.246, 1.68, 14.799], [7.366, 0.13, 9.791], [1.851, 8.677, 5.501], [4.793, 3.644, 18.392], [4.695, 2.307, 22.233], [7.712, 5.181, 13.714], [8.42, 3.281, 18.54], [3.101, 6.244, 16.421], [2.944, 1.158, 22.657], [4.808, 0.839, 14.813], [6.907, 6.364, 15.446], [2.942, 10.224, 21.13], [6.448, 10.222, 21.128], [6.796, 2.283, 17.938], [4.695, 3.56, 20.651], [7.716, 10.102, 16.755], [6.447, 8.85, 22.598], [9.945, 8.849, 22.609], [8.206, 8.812, 20.646], [9.322, 6.237, 15.203], [2.943, 6.411, 22.658], [6.38, 10.144, 19.058], [4.695, 0.835, 20.842], [9.942, 4.969, 21.134], [8.194, 6.087, 20.838], [6.446, 1.158, 22.656], [2.907, 10.108, 19.064], [8.062, 9.124, 18.428], [4.694, 7.557, 22.23], [5.322, 5.576, 14.222], [1.187, 8.811, 20.646], [8.197, 3.562, 20.649], [1.936, 7.863, 15.534], [6.189, 7.752, 18.339], [2.261, 2.058, 18.222], [1.194, 0.838, 20.841], [2.942, 4.97, 21.136], [4.694, 6.084, 20.843], [1.259, 3.714, 18.483], [8.302, 4.644, 17.083], [6.446, 3.599, 22.604], [3.076, 4.572, 18.968], [8.197, 0.838, 20.838], [4.791, 9.93, 16.768], [1.357, 5.202, 16.983], [1.194, 3.56, 20.654], [2.941, 8.85, 22.598], [6.445, 6.409, 22.657], [8.197, 2.305, 22.232], [6.445, 4.971, 21.133], [6.77, 6.083, 17.531], [4.696, 8.81, 20.646], [10.078, 0.666, 12.796], [4.541, 2.525, 16.743], [6.302, 0.936, 16.445], [2.227, 0.547, 14.506], [9.836, 10.119, 18.974], [10.006, 4.846, 18.96], [8.196, 7.557, 22.229], [5.439, 3.229, 13.675], [9.94, 3.597, 22.608], [0.502, 1.959, 13.954], [1.172, 0.416, 18.423], [1.191, 7.558, 22.231], [6.496, 4.69, 19.021], [9.942, 6.406, 22.658], [9.945, 10.219, 21.132], [9.945, 1.154, 22.659], [1.192, 6.086, 20.842], [4.594, 8.984, 18.558], [4.998, 6.059, 12.386], [4.908, 5.232, 17.07], [9.958, 6.056, 17.115], [2.945, 3.6, 22.609], [1.194, 2.304, 22.236], [8.496, 7.167, 17.934], [3.462, 7.55, 17.786], [8.087, 5.956, 14.815], [3.517, 2.551, 14.822], [2.86, 8.23, 11.432], [3.606, 4.75, 14.873], [1.516, 9.853, 16.726], [0.306, 7.872, 17.26], [1.2, 8.521, 16.532], [10.151, 2.293, 18.267], [3.529, 9.501, 14.999], [1.557, 2.78, 15.474]]}, "run_times": ["melt and quench of 2 cells with the learned potential PET-MAD, 64 runs (156 atoms): 2,902 to 4,770 s each on 4 vCPUs (AMD EPYC).", "r²SCAN relaxation, 127 runs (156 atoms): 248 to 3,036 s each on 16 vCPUs (AMD EPYC, Intel Xeon).", "HSE06 single point, 4 runs (156 atoms): 382 to 562 s each on 16 vCPUs (AMD EPYC)."]}